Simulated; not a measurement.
{"formula": "Ca8N4Se", "space_group": "F-43m", "property": "spin–orbit splittings at the band edges", "method": {"name": "r²SCAN with spin–orbit coupling", "program": "dft", "known_error": "In our tests on 11 semiconductors with no atom heavier than tellurium, r²SCAN's split-off energies were typically 5% under the measured ones (in Carrier and Wei, arXiv:cond-mat/0403409), while its gaps are usually too narrow, and its spin splittings have had only one test against measurement (Sakano et al., arXiv:1205.3005)."}, "notes": ["The bands, and so the gap, were made self-consistent with spin–orbit coupling, with no atom moved."], "structure": {"cell": {"a": 10.618}, "sites": [["Ca", "16e", 0.1467, 0.1467, 0.1467], ["Ca", "16e", 0.6078, 0.6078, 0.6078], ["N", "16e", 0.3759, 0.3759, 0.3759], ["Se", "4a", 0, 0, 0]], "relaxed_in": "r²SCAN", "starting_structure": "a calculated one from the Alexandria database"}, "values": {"r²SCAN_gap_without_the_coupling_eV": 0.98, "r²SCAN_gap_with_the_coupling_eV": 0.98, "valence_top_at": "L", "conduction_bottom_at": "L", "valence_spin_splitting_meV": 0, "valence_spin_splitting_coefficient_α_eV_Å": "under 0.05", "conduction_spin_splitting_meV": 0, "conduction_spin_splitting_coefficient_α_eV_Å": "under 0.05"}, "ground_state": {"method": "r²SCAN", "program": "dft", "energy_above_hull_meV_per_atom": 82, "magnetic_order": "none"}, "notes_on_the_results": {"notes": ["Without the coupling, neither edge is a threefold level that lies clear of the other bands, so no split-off energy is given.", "Spins at the valence edge: the band's two branches lie within 1 meV of each other. Near L they have no splitting that is linear in k, or one with a coefficient under 0.05 eV Å. The fit gives about 0.031, which is too small to be resolved here.", "Spins at the conduction edge: the band's two branches lie within 1 meV of each other. Near L they have no splitting that is linear in k, or one with a coefficient under 0.05 eV Å. The fit gives about 0.007, which is too small to be resolved here.", "The remaining notes are on the crystal's structure and ground state.", "At its size, the gap in r²SCAN is typically 20 to 40% too narrow, by our tests, and can be under half the real one."]}, "run_times": {"this_property": ["r²SCAN+SOC single point with band energies (13 atoms, 3×3×3 k-mesh, with a search for the band edges over many further k-points): 30 s on 16 vCPUs (AMD EPYC)."]}}